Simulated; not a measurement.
{"defect": "a vacancy of O", "passivant": "NH", "place": "3.1 Å into the amorphous SiO₂ from interface 1, the Si face, (0001), of 4H-SiC under SiO₂", "stack": "SiO₂ on the polar faces of 4H-SiC", "series": ["the passivants of one O vacancy (at O232, a vacancy of O) in a stack of SiO₂ on the polar faces of 4H-SiC, by the passivant", "NH at the O vacancy of amorphous SiO₂ in a stack of SiO₂ on the polar faces of 4H-SiC, by its depth at interface 1, the Si face, (0001), of 4H-SiC under SiO₂"], "model": "The clean cell has 282 atoms and is 11.1 × 11.1 Å in the plane. It repeats 15 Å of 4H-SiC and 11 Å of amorphous SiO₂, with no vacuum. In the plane the 4H-SiC has r²SCAN's lattice constant (a = 3.078 Å). The film is one small, fully bonded network of about 2.2 g/cm³, which stands in for the glass. Interface 1 has 11 Si–O bonds to the film, with one C adatom on three Si. Interface 2 has eight C–Si and three C–O bonds to the film. The cell is one of 48 networks that were annealed by switching bonds under a model of springs, with eight H atoms on chosen sorts of site. The learned potential PET-MAD relaxed the lowest, and r²SCAN chose among eight for a low energy, a clean gap, a small field in the channel and a usual density. The cell was aged until 47 anneals and pushes with PET-MAD proposed nothing that r²SCAN put 0.01 eV lower. r²SCAN then relaxed its atoms and its period. A real interface has many local structures, and this is only one.", "method": "Plane-wave PAW DFT in our DFT code, with waves that fade out about a cutoff of 510 eV and end at 561, the one k-point (¼, ¼, ¼) and 0.01 eV of Gaussian smearing. The meta-GGA r²SCAN and the screened hybrid HSE06 each relaxed all the atoms, at a fixed lattice. The learned potential PET-MAD, which knows no charge, relaxed 48 starts of the bare defect and 84 with the passivant, and proposed their forms. Rough neutral single points, and then the relaxed states' orbitals, suggested which charges could be stable with the Fermi level between about -1.6 and 4.7 eV on HSE06's scale below. No charge past ±4 was tried, nor past ±2 in a cell that differs from the clean one only by an O atom or an added H. r²SCAN relaxed the likeliest forms, and any that were built by rule, with the charge +2, +1 or 0 when bare and +2, +1 or 0 with the passivant. In each charge that the bare defect or the passivated one held, it also relaxed any new form among the lowest two that another learned potential found from those forms and 32 or more distortions. For the bare and the passivated defect that search had two rounds, whose starts and forms are counted together, repeats included. The second had more and other distortions, and handed up to twice as many forms to r²SCAN. HSE06 relaxed the lowest of them, and further starts. Each charge's lowest state was then solved again with a free spin and a search for lower electronic states. A charge counts only if it stays at the defect, and its periodic images are removed by this study's own solution of Komsa and Pasquarello's model for layered dielectrics. The single points are only of the charges that HSE06 holds. So small a cell can't show a shallow level. A layer's band edges are calculated apart, in the same functional on a k-mesh, and lined up by the potential at its inner atoms. They are the bulk material's, and lack a thin layer's confinement, though a monolayer's are those of the lone sheet. A crystal's have r²SCAN's shift from spin–orbit coupling, which nothing else has, and a glass's lie in the tails of its bands. No energy has vibrations or temperature.", "known_errors": "Against 10 measured activation energies of H₂'s reaction with dangling bonds and of the H's loss, with zero-point terms, HSE06 was 0.35 eV off on average (16% of their size). That missed our marks, but beat predicting no change between like cases. The others' mean misses were: HISS 0.36 eV (17%), r²SCAN 0.39 eV (18%). At the Si and Ge of a channel, its barriers counted from H₂ in the gas were on average 0.33 eV too low (21%), and its energies to free an H atom 0.48 eV too high (18%). Some of the measured barriers count from H₂ dissolved in the oxide, which could move that first error by 0.1 eV (6%) either way. Those are all in Si, SiGe, SiC or SiO₂, and no other material's, passivant's or step's energy was checked. r²SCAN's anharmonic X–H stretches were on average 2.6% from 12 measured ones, some of them on free surfaces. That failed our check, as it did no better between like cases than predicting no change. Against 10 measured levels of dangling bonds at Si and SiC under SiO₂, HSE06 was 0.58 eV off on average (28% of the gap). That failed our check, as it did no better between like cases than predicting no change. On Si its +1/0 levels were on average 0.31 eV too low (28%), and its 0/−1 levels 0.13 eV too high (12%). On SiC those of a C adatom over a second-layer C, which may not be the measured centre, were 2.01 eV too high (62%). On the hollow site, which was tried afterwards, its +1/0 level was 0.43 eV too low (13%), and its 0/−1 level 0.92 eV too high (28%). Against 46 measured levels of main-group defects in bulk crystals, placed in the middle of such stacks' channels, HSE06 gave a value for 43, and was 0.13 eV off on average (7% of the gap). That missed our marks, but beat predicting no change between like cases. Against 24 measured levels of transition metals placed likewise, HSE06 was 0.18 eV off on average (13% of the gap). That passed our check. Against 9 measured levels in insulators, which are less surely assigned, HSE06 gave a value for 7, and was 0.54 eV off on average (8% of the insulator's calculated gap), mostly too low. That missed our marks, but beat predicting no change between like cases. Against 36 measured valence offsets at insulators, HSE06 was 0.73 eV off on average (36% of their size), mostly too low. That missed our marks, but beat predicting no change between like cases. HSE06's isotropic hyperfine couplings were a median of 22% from 9 measured ones. That missed our marks, but beat predicting no change between like cases. This stack's HSE06 barrier for holes from 4H-SiC into amorphous SiO₂, at its (0001) face, is 0.64 eV (23%) under the median of 4 laboratories' measurements, which span 1.1 eV. This stack's HSE06 barrier for electrons from the valence edge of 4H-SiC into amorphous SiO₂, at its (0001) face, is 0.72 eV (12%) under one laboratory's measurement. A 4×4 k-mesh moved r²SCAN's formation energies of seven defects by up to 0.03 eV (about 1%) in a stack on Si that is 12 Å wide, and a Si vacancy's by 0.18 eV (about 5%) in one of 11 Å. The search for forms had one round unless the method says two, and it can miss a lower one, above all in a glass. After one round, a harder search put some charge over 0.1 eV lower in r²SCAN in 18 of 70 random defects, by 0.55 eV on average (19% of those formation energies) and up to 1.3. After two, a third round did so in 8 of 50 others, by 0.47 eV on average (23% of those formation energies) and up to 1.0. A state with fewer than two unpaired electrons had our DFT code's light search for lower electronic states, and its standard one lowered none of 180 such states. In 139 defects, VASP's r²SCAN levels on the same structures differed by 0.02 eV on average (0.8% of the first layer's HSE06 gap). In 73 cases drawn at random, a wider search from another seed found a passivated form over 0.1 eV lower in r²SCAN for 21, by up to 3.44 eV (74% of its binding energy). In 69 cases, VASP's r²SCAN binding energy on the same structures differed by 0.03 eV on average (0.5%).", "notes": ["Bare: The defect may have further levels in its own layer's wider gap, since a charge whose orbital lies in the bands of 4H-SiC can't be kept on it here.", "With the passivant: None of the other charges that were tried gave HSE06 a deep level in that range. This cell can't show a shallow level.", "With the passivant: The defect may have further levels in its own layer's wider gap, since a charge whose orbital lies in the bands of 4H-SiC can't be kept on it here."], "conventions": "Edges, levels and orbitals count from each functional's own valence edge of 4H-SiC, where that layer comes nearest to the bare defect. A built-in field makes that edge vary with depth, which moves any energy that changes the charge. A binding energy is what it takes to remove the passivant, and a reaction energy is negative where passivation gives energy off. An energy at an edge or at mid-gap has the Fermi level there in 4H-SiC, and each defect in its lowest held charge. Atoms keep their numbers in the clean stack, added ones follow those, and z runs across the layers. Each near atom is at its periodic image nearest the defect, so a bond may cross the cell's edge. An IAO charge is an atom's charge in our DFT code's intrinsic atomic orbitals.", "band_edges_eV": {"HSE06": {"4H-SiC": {"valence": 0.0, "conduction": 3.13}, "amorphous SiO₂": {"valence": -2.3, "conduction": 5.17}}, "HISS": {"4H-SiC": {"valence": 0.0, "conduction": 3.67}, "amorphous SiO₂": {"valence": -2.66, "conduction": 5.89}}, "TASK": {"4H-SiC": {"valence": 0.0, "conduction": 2.96}, "amorphous SiO₂": {"valence": -2.13, "conduction": 6.37}}, "r²SCAN": {"4H-SiC": {"valence": 0.0, "conduction": 2.6}, "amorphous SiO₂": {"valence": -1.87, "conduction": 4.49}}, "G₀W₀ from HSE06, in the bulk crystal, on HSE06's scale, with no like correction to the defect's levels": {"known_error": "G₀W₀'s edges aren't shown to be better than the hybrids'. It has no vertex terms or vibrations, its gap of Si is 1.41 eV, or 26% over the 1.12 measured at room temperature, and a start from r²SCAN made seven crystals' gaps 6 to 15% narrower.", "4H-SiC": {"valence": -0.68, "conduction": 3.01}}}, "binding_energy_eV": {"against a free NH radical": {"with both in charge 0": {"HSE06": 6.87, "HISS": 7.13, "r²SCAN": 6.98}, "at the valence edge": {"HSE06": 5.61, "HISS": 5.13, "r²SCAN": 6.66}, "at mid-gap": {"HSE06": 6.87, "HISS": 7.13, "r²SCAN": 6.98}, "at the conduction edge": {"HSE06": 6.87, "HISS": 7.13, "r²SCAN": 6.98}}}, "reaction_energy_at_mid-gap_eV": {"exchanging atoms with N₂ molecules and H₂ molecules": {"HSE06": -3.4, "HISS": -3.82, "r²SCAN": -3.53}, "from NH₃, giving off H₂": {"HSE06": -2.29, "HISS": -2.6, "r²SCAN": -2.54}}, "effect on the gap of 4H-SiC": {"bare, it has a deep level in the gap; with the passivant, it is neutral across the gap": ["HSE06", "HISS", "r²SCAN"]}, "lowest_held_charges_as_the_Fermi_level_rises_through_that_gap": {"bare": {"HSE06": ["+2", "0"], "HISS": ["+2", "0"], "TASK": ["+2", "0"], "r²SCAN": ["+2", "0"]}, "passivated": {"HSE06": ["0"], "HISS": ["0"], "r²SCAN": ["0"]}}, "charge_transition_levels_eV": {"bare": {"+2/+1, which are never the lowest together in HSE06": {"HSE06": 1.15, "HISS": 1.47, "TASK": 0.73, "r²SCAN": 0.63}, "+2/0": {"HSE06": 0.63, "HISS": 1.0, "TASK": 0.07, "r²SCAN": 0.16}, "+1/0, which are never the lowest together in HSE06": {"HSE06": 0.11, "HISS": 0.53, "TASK": -0.58, "r²SCAN": -0.31}}, "passivated": "No deep level was found."}, "agreement_of_the_functionals": {"spread_of_the_binding_energy_at_mid-gap": "0.26 eV, or 4% of HSE06's binding energy", "all_give_the_reaction_with_the_elements_one_sign": true, "all_give_one_effect_on_the_gap": true}, "bare_at_mid-gap_in_HSE06": [{"charge": "0", "net_spin_moment_mu_B": 0, "atoms": [{"atom": "Si199", "bonds_angstrom": {"O274": 1.61, "O272": 1.618, "O280": 1.646, "Si215": 2.479}, "bond_angles_degrees": [92.1, 103.5, 103.8, 106.5, 106.6, 139.1], "iao_charge": 1.38, "iao_charge_in_the_clean_stack": 1.83}, {"atom": "Si215", "bonds_angstrom": {"O278": 1.625, "O253": 1.627, "O250": 1.647, "Si199": 2.479}, "bond_angles_degrees": [96.9, 103.6, 103.8, 106.0, 111.2, 134.5], "iao_charge": 1.39, "iao_charge_in_the_clean_stack": 1.83}], "distances_across_the_defect_angstrom": {"Si199–Si215": 2.48}, "new_bonds_angstrom": {"Si199–Si215": 2.48}, "largest_move_of_a_host_atom_angstrom": {"within 5 Å": 0.32, "beyond": 0.18}, "localised_orbitals": [{"eV": -1.21, "spin": "both", "filling": 1.0, "share_on_the_near_atoms": 0.6, "largest_shares": {"Si199": 0.16, "Si215": 0.16, "O272": 0.08, "O278": 0.07}}], "included_correction_for_periodic_images_eV": 0.0}], "passivated_in_HSE06": [{"charge": "0", "net_spin_moment_mu_B": 0, "atoms": [{"atom": "N283", "bonds_angstrom": {"H284": 1.013, "Si199": 1.697, "Si215": 1.702}, "bond_angles_degrees": [112.4, 117.3, 128.7], "iao_charge": -1.09}, {"atom": "H284", "bonds_angstrom": {"N283": 1.013}, "iao_charge": 0.33}], "new_bonds_angstrom": {"Si199–N283": 1.7, "Si215–N283": 1.7, "N283–H284": 1.01}, "largest_move_of_a_host_atom_angstrom": {"within 5 Å": 0.11, "beyond": 0.05}, "localised_orbitals": [{"eV": -1.26, "spin": "both", "filling": 1.0, "share_on_the_near_atoms": 0.48, "largest_shares": {"N283": 0.3}}], "included_correction_for_periodic_images_eV": 0.0, "near_atoms_angstrom": {"H284": [-0.35, 0.05, -0.37], "N283": [0.35, -0.05, 0.37], "Si215": [1.79, -0.74, -0.2], "Si199": [0.06, 0.77, 1.82], "O238": [-1.52, -0.42, -1.76], "O253": [1.65, -1.05, -1.77], "O280": [-1.5, 1.15, 1.98], "O230": [1.05, 2.15, -1.76], "O278": [3.01, 0.3, -0.01], "O267": [-2.81, -1.06, 0.46], "O272": [0.52, -0.26, 2.98], "O250": [2.14, -2.17, 0.5], "O274": [0.98, 2.05, 2.11], "O248": [-0.59, 3.09, 0.04], "Si219": [-2.95, -0.93, -1.13], "Si205": [0.73, 3.44, -0.83], "Si167": [-1.3, -0.32, -3.4], "O239": [-1.49, -1.88, 2.8], "Si197": [0.06, -1.76, 3.32]}}], "hydrogen's_vibrations_in_r²SCAN": {"charge": "0", "stretches_with_only_that_bond's_atoms_moving_per_cm": [{"bond": "N283–H284", "length_angstrom": 1.015, "with_H": {"harmonic": 3470, "anharmonic_fundamental": 3293}, "with_D": {"harmonic": 2536, "anharmonic_fundamental": 2441}}]}, "charges_tried_and_not_held_with_the_passivant": {"HSE06": {"+1": "a hole lay in the stack's own filled states, wholly or in part"}, "r²SCAN": {"+2": "a hole lay in the stack's own filled states, wholly or in part", "+1": "a hole lay in the stack's own filled states, wholly or in part"}}, "run_times": ["r²SCAN relaxation in our DFT code, 16 runs (281 to 282 atoms): 48 to 350 s each on 16 vCPUs (AMD EPYC, Intel Xeon).", "search of the defect's forms with the learned potential PET-MAD, 4 runs (281 to 283 atoms): 305 to 535 s each on 16 vCPUs (Intel Xeon).", "r²SCAN single point with a search for lower states in our DFT code, 4 runs (281 to 282 atoms): 100 to 142 s each on 16 vCPUs (AMD EPYC).", "r²SCAN rough single points on the proposed forms in our DFT code, 7 runs (281 to 283 atoms): 24 to 178 s each on 16 vCPUs (AMD EPYC, AMD EPYC 9755, Intel Xeon, Intel Xeon 6975P-C).", "relaxations with a learned potential, and not DFT, 8 runs (281 to 283 atoms): 8 to 21 s each on one shared H100.", "HSE06 relaxation in our DFT code (282 atoms): 221 s on 16 vCPUs (AMD EPYC).", "HSE06 single point with a search for lower states in our DFT code, 4 runs (281 to 282 atoms): 29 to 39 s each on one H200.", "HSE06 relaxation in our DFT code, 4 runs (281 atoms): 13 to 22 s each on one H200.", "HISS single point with a search for lower states in our DFT code, 4 runs (281 to 282 atoms): 42 to 59 s each on one H200.", "TASK single point with a search for lower states in our DFT code, 4 runs (281 to 282 atoms): 84 to 267 s each on 16 vCPUs (AMD EPYC, Intel Xeon).", "r²SCAN relaxation in our DFT code, 10 runs (283 atoms): 10 to 26 s each on one H100.", "r²SCAN single point with a search for lower states in our DFT code (283 atoms): 15 s on one H100.", "HSE06 relaxation in our DFT code, 2 runs (283 atoms): 23 to 45 s each on one H100.", "HSE06 single point with a search for lower states in our DFT code (283 atoms): 30 s on one H100.", "HISS single point with a search for lower states in our DFT code (283 atoms): 45 s on one H100.", "r²SCAN displacements of hydrogen in our DFT code (283 atoms): 367 s on 16 vCPUs (Intel Xeon Platinum 8488C)."]}